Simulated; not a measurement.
{"formula": "YCuAl", "space_group": "P-62m", "property": "dilute substitutional solute", "of": {"solute": "Te"}, "method": {"name": "r²SCAN supercell, relaxed in a fixed cell and corrected for its strain", "program": "dft", "known_error": "In pure non-magnetic metals, plain r²SCAN missed 22 measured heats of solution by 0.13 eV on average and up to 0.5, 32 changes of volume by 0.6 Å³ and up to 3.8, with transition metals' the worst, and 18 bindings with a vacancy by 0.07 eV and up to 0.2, and all three heats at saturation were 0.3 to 0.7 eV too high; no compound was checked."}, "notes": ["One atom of Te took the place of one of Cu or Al or Y in a supercell of 54 atoms that repeats every 10.6 Å, and the atoms were relaxed in the fixed cell. Each of four unlike sites was calculated.", "An element's sites are numbered in the order in which the structure lists them."], "caution": "The crystal's structure or ground state is in some doubt; see the notes after the results.", "structure": {"cell": {"a": 7.034, "c": 3.995}, "sites": [["Y", "3f", 0.4147, 0, 0], ["Cu", "1a", 0, 0, 0], ["Cu", "2d", "1/3", "2/3", 0.5], ["Al", "3g", 0.7668, 0, 0.5]], "relaxed_in": "r²SCAN", "starting_structure": "a calculated one from the Materials Project"}, "values": {"replaces": "Cu", "site": ["Cu", "2d", "1/3", "2/3", 0.5], "heat_of_solution_from_its_element_eV": -1.67, "chemical_potential_of_the_replaced_atom_for_that_heat_from_its_element_eV": -0.52, "heat_of_solution_at_saturation_eV": 1.14, "change_of_volume_Å3_per_solute_atom": 13.5}, "ground_state": {"method": "r²SCAN", "program": "dft", "energy_above_hull_meV_per_atom": 0, "magnetic_order": "none"}, "notes_on_the_results": {"notes": ["Its heat of solution on Cu2 is −1.67 eV, counted from trigonal Te (space group P3_121), so dissolving it gives off heat. That is for the growth of the host that favours the solute most, with a chemical potential, counted from the element at 0 K, of −0.52 eV for Cu, in equilibrium with solid YAl from the Materials Project. The heat would be −1.32 eV on Al, 0.35 eV on Cu1 and 1.12 eV on Y, in the growth that favours each. So those differences needn't be site preferences. The Te prefers the site of Cu2 to that of Al by 0.51 eV where the host is grown poorest in Cu, the site of Cu2 to that of Al by 0.29 eV where it is poorest in Al, and the site of Cu2 to that of Al by 0.37 eV where it is poorest in Y. At saturation the heat on Cu2 is 1.14 eV, with chemical potentials, counted from the elements at 0 K, of −2.63 eV for Te and −0.33 eV for Cu, in equilibrium with solid Y₂Cu₅Al₅ from Alexandria, solid Y₆AlTe₅ from Alexandria and solid YAl₂ from the Materials Project. That heat depends on how stable solid Y₂Cu₅Al₅ and solid Y₆AlTe₅ really are, for which only a predicted structure was used. The higher the heat at saturation, the less dissolves.", "With the Te on Cu2, relaxing moves the nearest atoms: 3 Al by 0.20 Å outwards; 6 Y by 0.12 Å outwards. The Te stays on the site, and as nearest neighbours has 3 Al at 2.96 Å and 6 Y at 3.03 Å. By the cell's stress and the host's bulk modulus, each atom of Te would swell the crystal by 13.5 Å³, or 71% of a mean atom's volume. For the fixed cell's strain, 0.03 eV has been taken off its energy there. For a large misfit, larger cells changed the heats by up to 0.2 eV in our three tests, and may change them by more. This state has no moments, and no run started with one on the solute.", "On Al the Te would change the volume by +7.3 Å³, and has 4 Cu at 2.78 Å, 2 Al at 3.13 Å and 6 Y at 3.17 to 3.26 Å. On Cu1 it would change the volume by +18.2 Å³, and has 6 Al at 2.83 Å and 3 Y at 3.03 Å. On Y it would change the volume by −3.6 Å³, and has 5 Cu at 2.84 to 2.89 Å and 6 Al at 3.13 to 3.39 Å.", "No site between the atoms was calculated. Each cell was relaxed again after the Te had been pushed 0.3 Å off its place, so that no symmetry could hold it. That gained no more than 0.02 eV. A lower form may still have been missed. Zero-point motion and the entropy of vibrations are left out.", "The remaining notes are on the crystal's structure and ground state.", "Learned potentials relaxed some other structures of this formula and put them higher, and DFT didn't calculate them, so one may still be lower."]}, "run_times": {"this_property": ["Choice of a supercell: 2 s on 16 vCPUs (AMD EPYC).", "r²SCAN single point, 11 runs: from 36 s (9 atoms, 1,050 k-points) to 2.9 min (54 atoms, 3×3×3 k-mesh, spin-polarised) on 16 vCPUs, summing to 19 min.", "r²SCAN relaxation in a fixed cell, 12 runs (54 atoms, 3×3×3 k-mesh): from 36 s to 89 s (both of those: 5 steps) on 16 vCPUs (AMD EPYC), summing to 11 min.", "Together these used 8.0 vCPU-hours.", "Its runs, timed or not, include those on the perfect crystal, but not any shared ones behind its elements' energies and its competing phases."]}}